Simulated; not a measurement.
{"formula": "C2H8CdCl2N4S2", "space_group": "Pmn2_1", "property": "band gap", "method": {"name": "HSE06, without phonons or spin–orbit coupling, but for the values that name the coupling", "program": "dft", "known_error": "In our tests on crystals of molecules or rare-gas atoms, HSE06's gap was 2 to 4.6 eV narrower than our G₀W₀'s and 3.8 narrower than one measured band gap, though 0.3 above one edge of absorption."}, "notes": ["Coordinates of k are in the reciprocal axes of the conventional cell."], "values": {"band_gap_eV": 4.63, "gap_type": "indirect", "valence_top_at": "zone-boundary point k = (0, 0.5, 0)", "conduction_bottom_at": "Γ", "least_direct_gap_eV": 4.84, "least_direct_gap_at": "Γ", "band_gap_with_spin_orbit_eV": 4.63}, "structure": {"cell": {"a": 13.219, "b": 5.758, "c": 6.183}, "sites": [["Cd", "2a", 0, 0.2391, -0.0136], ["C", "4b", 0.2382, 0.8385, 0.4241], ["N", "4b", 0.1412, 0.7806, 0.4353], ["N", "4b", 0.2374, 0.9387, 0.9324], ["H", "4b", 0.0879, 0.907, 0.4421], ["H", "4b", 0.1192, 0.6125, 0.4331], ["H", "4b", 0.1644, 0.8854, 0.922], ["H", "4b", 0.209, 0.1838, 0.4579], ["S", "4b", 0.1745, 0.3809, 0.8924], ["Cl", "2a", 0, 0.2654, 0.4057], ["Cl", "2a", 0, 0.8016, 0.9268]], "relaxed_in": "r²SCAN+rVV10", "starting_structure": "a measured one from the Crystallography Open Database"}, "ground_state": {"method": "r²SCAN+rVV10", "program": "dft", "energy_above_hull_meV_per_atom": 72, "band_gap_eV": 3.87, "magnetic_order": "none"}, "notes_on_the_results": {"notes": ["Spin–orbit coupling doesn't change the gap in r²SCAN on this structure, and so is taken not to change HSE06's.", "The remaining notes are on the crystal's structure and ground state.", "Its volume ends 6% smaller than in the measured structure from which it began. The calculation leaves out thermal and zero-point expansion."]}, "run_times": {"this_property": ["HSE06 single point with band energies (38 atoms, 18 k-points, bands at 6 k-points): 28 s on 16 vCPUs (AMD EPYC).", "r²SCAN single point (38 atoms, 24 k-points): 31 s on 4 vCPUs (Intel Xeon).", "r²SCAN single point (38 atoms, 80 k-points): 22 s on 16 vCPUs (Intel Xeon).", "r²SCAN single point with band energies, 2 runs (38 atoms, 24 k-points): 6 s (bands at 8 k-points) and 61 s (bands at 48 k-points) on 16 vCPUs.", "r²SCAN+SOC single point with band energies (38 atoms, 24 k-points, with a search for the band edges over many further k-points): 2.5 min on 16 vCPUs (Intel Xeon).", "Together these used 74 vCPU-minutes.", "Of these, the runs added for a study of the band edges with spin–orbit coupling (methods run: r²SCAN, r²SCAN+SOC) used 67 vCPU-minutes.", "A calculation may also rest on runs that weren't added for it."]}}